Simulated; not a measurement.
{"material": "amorphous Zr₇₃Co₂₇", "nominal_atomic_percent": {"Co": 27.0, "Zr": 73.0}, "how_its_cells_were_made": "The learned potential PET-OMat-S 1.0 cooled 6 melts of about 100 atoms (starting temperature 1700 to 2000 K) at 14 to 16 K/ps, with its pressure corrected to DFT's, to 45% of their starting temperature, and then to 300 K in a few ps. VASP, in r²SCAN at one k-point, with collinear spin from a ferromagnetic start, then relaxed each glass's atoms and volume at 0 K. So fast a quench leaves more disorder than a real glass has, and the composition may really crystallise or unmix.", "cell": "Number 5 of 6. One cell's values scatter about the glass's.", "atoms_in_the_cell": {"Co": 26, "Zr": 71}, "structure": {"method": "A learned potential's quench, relaxed in r²SCAN by VASP.", "cubic_cell_side_angstrom": 12.369, "positions_angstrom": {"Co": [[1.63, 11.6, 1.23], [9.52, 5.06, 11.35], [6.7, 11.51, 12.24], [3.71, 10.39, 3.81], [0.51, 8.69, 6.63], [10.39, 10.68, 8.93], [11.14, 12.27, 3.74], [6.67, 12.27, 6.76], [8.87, 12.36, 5.26], [4.39, 11.84, 5.62], [3.65, 7.65, 11.66], [0.25, 8.39, 9.47], [5.16, 5.87, 12.09], [10.37, 10.72, 11.31], [0.42, 3.15, 10.57], [5.11, 11.66, 10.19], [6.02, 2.88, 3.47], [0.39, 6.86, 2.04], [1.39, 4.54, 8.47], [12.04, 0.68, 7.44], [2.34, 12.17, 10.31], [10.69, 3.59, 2.55], [8.66, 3.28, 7.82], [7.36, 7.93, 7.74], [6.54, 1.51, 11.19], [5.55, 7.74, 1.32]], "Zr": [[11.37, 0.57, 10.26], [3.17, 3.71, 3.44], [8.05, 3.6, 0.7], [1.57, 1.84, 8.79], [5.96, 10.34, 2.15], [9.17, 1.6, 2.95], [8.01, 7.12, 5.68], [6.36, 1.68, 8.4], [8.71, 9.82, 0.5], [5.56, 5.02, 4.86], [7.81, 7.78, 2.68], [8.91, 2.67, 10.19], [2.83, 9.25, 1.39], [11.36, 10.78, 5.83], [0.45, 1.84, 2.94], [2.91, 9.6, 6.25], [0.02, 6.12, 6.88], [6.22, 4.14, 10.57], [1.39, 3.29, 6.03], [3.48, 0.55, 2.98], [8.87, 5.91, 9.09], [2.69, 5.94, 5.7], [0.66, 10.77, 8.36], [1.21, 7.37, 11.84], [1.32, 7.98, 4.01], [4.13, 3.23, 0.7], [9.44, 0.66, 7.65], [8.13, 8.92, 9.77], [5.43, 6.93, 9.7], [3.18, 9.64, 9.99], [1.52, 1.44, 12.22], [8.65, 4.83, 3.57], [7.68, 6.71, 12.07], [3.9, 4.29, 8.06], [8.87, 0.59, 0.09], [10.52, 5.95, 1.21], [4.97, 7.3, 6.87], [3.59, 12.25, 7.94], [1.0, 4.24, 0.89], [0.63, 10.43, 11.46], [5.62, 10.13, 8.21], [6.74, 4.82, 7.48], [8.46, 10.24, 6.87], [5.92, 5.24, 1.99], [11.34, 3.25, 8.31], [7.86, 11.83, 9.98], [1.6, 0.35, 5.65], [11.91, 5.52, 10.22], [6.22, 1.22, 1.46], [7.69, 2.54, 5.6], [1.0, 10.97, 3.45], [6.42, 0.18, 4.29], [10.01, 4.82, 6.12], [4.52, 7.84, 3.72], [4.11, 1.84, 10.45], [3.04, 6.18, 1.66], [0.07, 5.0, 3.78], [11.32, 12.02, 1.18], [11.01, 1.91, 5.37], [6.15, 9.72, 5.2], [4.49, 2.09, 5.82], [9.09, 10.65, 3.48], [2.23, 7.13, 8.68], [3.97, 11.86, 0.04], [10.96, 2.86, 0.09], [10.66, 8.13, 11.09], [10.6, 8.31, 7.8], [10.64, 7.67, 4.39], [2.81, 4.79, 10.87], [5.68, 9.27, 11.7], [11.67, 9.06, 1.73]]}}, "density": {"method": "The volume that VASP's r²SCAN gave after the learned potential's quench.", "known_error": "Against 31 measured amorphous metals it was 3% high on average, and its root-mean-square error in a change was 9%.", "g_per_cm3": 7.03}}